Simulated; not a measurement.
{"formula": "TiP2Se6", "space_group": "Fdd2", "property": "relaxed structure and formation energy", "method": {"name": "r²SCAN+rVV10", "program": "dft"}, "notes": ["A learned potential took the relaxation's first steps, and DFT finished it. No distortion of lower symmetry was looked for, except any that an order of spins or orbitals brings, so the crystal may be unstable against one.", "The hull is built from a list of measured and predicted phases of these elements, in the same method. Most of those were relaxed by a learned potential and then loosely by DFT, which in a few left the potential's cell as it was.", "In our tests the cohesive energies of 22 transition metals missed by 0.4 eV per atom on average, and a compound carries its elements' errors in proportion.", "A label such as Se1 counts that element's sites, in the structure's order.", "Our list of phases has no other structure of this formula, so none was compared.", "The gap in r²SCAN+rVV10 is typically 20 to 30% too narrow, by our tests."], "values": {"formation_energy_eV_per_atom": -0.497, "energy_above_hull_meV_per_atom": 0, "cohesive_energy_eV_per_atom": 3.63, "band_gap_eV": 1.29, "gap_is_direct": false, "least_direct_gap_eV": 1.31, "density_g_per_cm3": 3.86, "volume_Å3_per_atom": 27.9, "magnetic_order": "none", "dimensions_of_bonding": 3, "is_polar": true, "nearest_neighbours_Å": {"P–Se": 2.17, "Ti–Se": 2.56}, "neighbours": {"Ti": "6 Se (2 at 2.56, 2 at 2.57 and 2 at 2.58 Å) [TiSe₆ octahedron, angles 84 to 101°]", "P": "3 Se (1 at 2.17, 1 at 2.19 and 1 at 2.20 Å) and 1 P at 2.21 Å", "Se1": "1 P at 2.19 Å and 1 Ti at 2.58 Å (P–Se–Ti 81°)", "Se2": "1 P at 2.17 Å and 1 Ti at 2.57 Å (P–Se–Ti 81°)", "Se3": "1 P at 2.20 Å and 1 Ti at 2.56 Å (P–Se–Ti 105°)"}, "lowest_mixture_of_other_formulas": [{"formula": "P2Se3", "space_group": "P2_1/c", "share_of_atoms": 0.417, "formation_energy_eV_per_atom": -0.069, "structure_is_by_analogy": true}, {"formula": "TiSe2", "space_group": "P-3m1", "share_of_atoms": 0.333, "formation_energy_eV_per_atom": -1.304, "structure_is_from": "the Materials Project"}, {"formula": "P2Se7", "space_group": "P-1", "share_of_atoms": 0.25, "formation_energy_eV_per_atom": -0.041, "structure_is_by_analogy": true}], "energy_above_that_mixture_meV_per_atom": -24}, "structure": {"cell": {"a": 7.927, "b": 11.412, "c": 22.204}, "sites": [["Ti", "8a", 0, 0, 0], ["P", "16b", 0.1085, 0.061, 0.1625], ["Se", "16b", 0.0056, 0.2373, 0.1738], ["Se", "16b", 0.016, 0.2245, 0.9904], ["Se", "16b", 0.0124, 0.2713, 0.3274]], "relaxed_in": "r²SCAN+rVV10", "before_relaxation": {"source": "a guess, made by putting other elements into another crystal's structure, and relaxing or resizing it with learned potentials", "space_group": "Fdd2", "cell": {"a": 8.28, "b": 11.691, "c": 22.184}, "sites": [["Ti", "8a", 0, 0, 0], ["P", "16b", 0.1066, 0.0593, 0.1629], ["Se", "16b", 0.0154, 0.2333, 0.1734], ["Se", "16b", 0.0179, 0.2197, 0.9887], ["Se", "16b", 0.0228, 0.2663, 0.3272]]}}, "notes_on_the_results": {"notes": ["Through its 6 Se, Ti shares edges with 2 P, and corners with 2 P. Through its 3 Se, P shares an edge with 1 Ti, and a corner with 1 Ti.", "The formation energy is relative to ω-Ti (lower in r²SCAN+rVV10 than its usual form), black P (measured enthalpies usually start from red P or else from white P, which lies higher) and trigonal Se.", "No moments survive from a start with parallel spins.", "The band gap is indirect, from a point near k = (0.44, 0.27, 0) to a point near k = (0.57, 0, 0). At their nearest, the two edges' k-points lie 0.18 Å⁻¹ apart. The least direct gap lies at a point near k = (0.5, 0.1, 0). Here k is in the reciprocal axes of the conventional cell."], "on_the_method": {"known_error": "On compounds with a large volume per atom in our tests, it missed measured formation enthalpies by 0.06 eV per atom and volumes by 1.7% on average. Its competing phases and elements may have used any of our builds. Put on one zero, their energies agreed within 0.13 meV per atom in nine of ten, but about one magnetic run in fifty ended in another state."}}, "run_times": {"relaxation_and_ground_state": ["The learned potential PET-MAD, first guess at the structure, which DFT may not use (18 atoms): 15 s on 4 vCPUs (AMD EPYC).", "r²SCAN+rVV10 single point (18 atoms, 25 k-points, spin-polarised): 46 s on 4 vCPUs (AMD EPYC).", "r²SCAN+rVV10 single point (18 atoms, 96 k-points): 13 s on 16 vCPUs (AMD EPYC).", "r²SCAN+rVV10 relaxation (18 atoms, 25 k-points, 6 steps): 18 s on 16 vCPUs (AMD EPYC).", "r²SCAN+rVV10 single point with band energies, 3 runs (18 atoms, 25 k-points): from 18 s (bands at 28 k-points) to 22 s (bands at 40 k-points) on 16 vCPUs (AMD EPYC), summing to 61 s.", "Together these used 29 vCPU-minutes."]}}